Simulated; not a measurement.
{"formula": "TmTl", "space_group": "Pm-3m", "property": "Bader charges", "method": {"name": "r²SCAN, with Bader's analysis of the density", "program": "our DFT code", "known_error": "In our tests on ten compounds of lanthanides with 4f in the core, our DFT code's charge on the lanthanide was 0.03 to 0.08 e higher than VASP's, and no other element's differed by more."}, "notes": ["A Bader charge is not an oxidation state: in a salt it's usually smaller, and in an alloy it also counts how the atoms share the space.", "Our own script averages the atoms' charges, and gives any maximum of the density on a bond between two like atoms of a non-metal or metalloid to those atoms.", "Electrons between the atoms, as in an electride, count as an atom's unless the density has a maximum there.", "The values leave out spin–orbit coupling.", "The remaining notes are on the crystal's structure and ground state.", "A real form can lie above another if it is made at high pressure or temperature. DFT can also misrank two forms, as r²SCAN puts rutile above anatase, and hcp Co above bcc.", "Tm is calculated as trivalent, with its 4f electrons held in the core, so their moment and levels are left out. Its PAW file is pslibrary's, regenerated with an added f projector that was set by agreement with VASP.", "The ground state's values with spin–orbit coupling are our DFT code's without it, plus the changes that VASP finds in r²SCAN, since our DFT code can't add it with our PAW files that hold 4f electrons in the core."], "structure": {"cell": {"a": 3.728}, "sites": [["Tm", "1a", 0, 0, 0], ["Tl", "1b", 0.5, 0.5, 0.5]], "relaxed_in": "r²SCAN", "starting_structure": "a measured one from the Crystallography Open Database"}, "values": {"mean_charges_e": {"Tm": 1.4, "Tl": -1.4}, "mean_basin_volumes_Å3": {"Tm": 18.5, "Tl": 33.3}}, "ground_state": {"method": "r²SCAN", "program": "our DFT code", "energy_above_hull_meV_per_atom": 23, "magnetic_order_without_4f_moments": "none"}, "notes_on_the_results": {"notes": ["The remaining notes are on the crystal's structure and ground state.", "The crystal lies 23 meV per atom above another structure of this formula, one built by analogy with a form of TmGa, in space group Cmcm."]}, "run_times": {"this_property": ["Our DFT code, r²SCAN single point with Bader charges (2 atoms, 4,394 k-points): 5 s on 4 vCPUs (AMD EPYC)."]}}